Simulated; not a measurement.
{"material": "amorphous InGaZnO₄", "defect": "interstitial Ni", "method": "These results are calculated by density functional theory, in the hybrid HSE06 unless a key names another functional. The film is modelled by 6 periodic cells, with no surface, which were chosen from 8 for a low energy and a wide gap. First the learned potential PET-MAD-S 1.6 quenched them from the melt at about 60 K/ps, with springs to keep hot anions from pairing. r²SCAN then aged each by keeping whichever of over 100 local disturbances lowered it, and r²SCAN+rVV10 relaxed it to zero stress. Plain r²SCAN then relaxed its atoms once more. Each site is a random hollow of a cell. The film only relaxes about the defect, and isn't melted or annealed with it, so an impurity that was there during growth may be bonded otherwise. The search can move the defect by a bond or more, and to another place at each charge. Our plane-wave PAW DFT code relaxed each charge at fixed volume and spin, first in r²SCAN (500 eV) from distorted starts and from the neighbouring charges' structures, and then in HSE06 (450 eV) from the best of those, at the k-point (¼, ¼, ¼), with Γ too for the band edges. Spin–orbit coupling and zero-point motion are left out. Charged cells have Kumagai and Oba's correction, and vertical levels that of Gake et al., both in our own code, with the film's dielectric constants from perturbation theory in r²SCAN, at Γ in one to three of its cells.", "known_error": "In our tests, mostly on vacancies, H and main-group guests in oxides and nitrides, a site's thermodynamic level in HSE06 moved by 0.05 eV in VASP at the same structures (root mean square), by 0.2 in a cell four times as large, and by 0.2 with 60% more starts, which moved a mean of six sites by 0.1. Most hardly moved, and a few by 1 eV or more. Those starts moved HSE06's vertical levels by 0.4 eV, and formation energies in both HSE06 and r²SCAN by 0.2, apart from two sites in Si₃N₄. Where we compared them, HSE06's gaps of such cells lay from about 1.5 eV under measured ones (SiO₂ and AlN) to about 1 over (Nb₂O₅), so whether a level near an edge is in a real film's gap isn't settled.", "check_against_measurements": "In HSE06, eleven vertical levels in amorphous oxides were 0.9 eV from measured absorption, photoemission and detrapping energies (root mean square), which misses our bar of 0.6, though an absorption also has the attraction that these leave out. The error in a change was 1.2 eV, against 2.1 for predicting none. HSE06's thermodynamic levels in two silicate glasses failed against redox potentials in melts: under 80% of pairs were in order, and changes were worse than predicting none. A melt compensates each charge and these cells don't, and the errors follow the defect's charge, by about 1 eV for each unit.", "definitions": "A level is the Fermi level at which two relaxed charges are equal in energy, whatever barrier lies between them. A vertical level keeps the atoms of its first charge, and has no attraction between electron and hole. Each method's edges are its own highest filled and lowest empty levels of the same cell with nothing added. They can be tail states, and they and the film's own traps can lie on the miscoordinated atoms that a fast quench leaves. U is the level at which a charge gains an electron less that at which it loses one. It is given only at sites where every carrier is on or beside the defect, and the spin on the Ni changes in both steps with no bond between anions made or broken, so its mean needn't be the difference of the mean levels. A carrier counts as spread if under about half of it lies in a sphere of 15 atoms' volume. So small a cell can't hold a shallow, hydrogen-like state. A state with no unpaired electron is spin-restricted. Each method has its own state of each charge, which is the lowest that it found, except that one with a spread carrier has to be 0.7 eV lower to count, and one with a carrier trapped elsewhere 0.5 eV. Charges that weren't tried can be lower, as the film itself can trap further carriers. A bond is any contact within 0.45 Å of the covalent radii's sum that no third atom bridges at over 80°. Formation energies have the Fermi level at the method's own valence edge, and exchange atoms with fcc Ni. They leave out what the glass itself gained, where undoing the defect shows a gain. If the Ni held all the change, its formal valence would be the charge. An atom's spin or share is that in its Voronoi cell.", "charges_tried": ["+3", "+2", "+1", "0"], "charges_left_out_as_too_large_for_the_cell": ["+4"], "site": "2 of 6", "place_angstrom": [1.94, 5.03, 5.55], "the_host_cells_atoms_by_number_of_bonds_in_r2scan": {"Ga": {"4": 6, "5": 8, "6": 1}, "In": {"5": 10, "6": 5}, "O": {"3": 24, "4": 36}, "Zn": {"4": 9, "5": 6}}, "structure_before_relaxing_made_from_the_r2scan_host": {"lattice_angstrom": [[10.762, 0.066, 0.097], [0.063, 10.805, 0.177], [0.095, 0.18, 10.939]], "positions_angstrom": {"Ga1": [2.59, 1.94, 9.95], "Ga2": [9.46, 5.18, 1.3], "Ga3": [8.39, 5.13, 3.94], "Ga4": [1.26, 4.55, 8.1], "Ga5": [6.29, 9.72, 11.12], "Ga6": [4.01, 0.73, 1.12], "Ga7": [6.74, 2.55, 2.58], "Ga8": [10.68, 6.8, 5.81], "Ga9": [8.2, 8.57, 4.91], "Ga10": [0.87, 7.82, 10.65], "Ga11": [3.27, 10.95, 4.59], "Ga12": [10.82, 9.31, 8.26], "Ga13": [5.03, 8.96, 6.16], "Ga14": [10.84, 10.17, 5.41], "Ga15": [7.65, 3.0, 7.92], "In16": [9.28, 6.02, 9.02], "In17": [0.11, 2.49, 3.29], "In18": [4.53, 4.32, 8.61], "In19": [1.58, 4.73, 0.12], "In20": [3.79, 6.86, 1.08], "In21": [5.02, 1.25, 7.4], "In22": [2.47, 7.81, 7.76], "In23": [6.45, 4.66, 0.59], "In24": [7.12, 6.26, 6.6], "In25": [5.58, 7.35, 9.18], "In26": [9.94, 1.98, 0.24], "In27": [10.5, 1.49, 8.12], "In28": [7.66, 9.73, 8.04], "In29": [9.11, 10.71, 2.88], "In30": [1.54, -0.77, 1.87], "O31": [0.79, 1.58, 9.8], "O32": [6.65, 2.2, 6.33], "O33": [8.01, 4.81, 7.81], "O34": [10.56, 5.55, 7.14], "O35": [3.7, 5.92, 4.23], "O36": [1.93, 3.27, 3.97], "O37": [2.5, 5.78, 7.56], "O38": [8.74, 2.41, 9.47], "O39": [5.19, 3.3, 3.35], "O40": [0.21, 6.23, 1.0], "O41": [3.24, 0.99, 2.78], "O42": [0.17, 4.73, 9.59], "O43": [0.91, 6.65, 4.17], "O44": [9.47, 10.35, 9.03], "O45": [1.7, 10.01, 4.28], "O46": [2.45, 6.85, 10.43], "O47": [6.78, 5.02, 4.88], "O48": [5.78, 6.3, 1.88], "O49": [5.98, 2.78, 8.81], "O50": [10.55, 3.63, 1.44], "O51": [3.52, 1.16, 5.84], "O52": [9.92, 0.97, 4.46], "O53": [4.34, 8.73, 8.19], "O54": [4.11, 3.74, 6.53], "O55": [4.89, 8.53, 10.82], "O56": [5.25, 6.01, 7.52], "O57": [10.02, 9.07, 4.0], "O58": [6.51, 7.97, 5.59], "O59": [0.98, 3.03, 7.03], "O60": [4.65, 9.75, 4.46], "O61": [8.87, 6.41, 2.65], "O62": [7.66, 8.47, 0.38], "O63": [3.41, 2.37, 0.53], "O64": [7.3, 1.08, 3.52], "O65": [8.87, 6.82, 5.34], "O66": [8.54, 0.46, 0.73], "O67": [9.07, 2.29, 6.86], "O68": [7.85, 4.05, 2.41], "O69": [2.81, 10.54, 0.41], "O70": [7.53, 7.61, 8.38], "O71": [5.66, 10.69, 1.51], "O72": [9.84, 4.11, 4.41], "O73": [6.04, 10.35, 6.89], "O74": [6.3, 2.59, 0.79], "O75": [10.92, 0.94, 1.97], "O76": [0.5, 8.24, 6.59], "O77": [1.64, 9.1, 9.21], "O78": [10.29, 7.79, 9.43], "O79": [2.63, 3.78, 9.35], "O80": [3.59, 0.92, 8.82], "O81": [8.37, 5.52, 10.86], "O82": [0.57, 10.71, 7.01], "O83": [2.87, 4.91, 1.76], "O84": [3.44, 7.96, 5.93], "O85": [5.09, 5.59, 10.27], "O86": [6.61, 10.75, 9.64], "O87": [8.71, 9.92, 6.14], "O88": [10.83, 8.96, 1.07], "O89": [7.55, 9.1, 3.23], "O90": [2.63, 8.15, 2.28], "Zn91": [9.31, 9.74, 10.92], "Zn92": [3.38, 3.04, 2.48], "Zn93": [2.5, 2.79, 5.85], "Zn94": [7.36, 7.53, 2.01], "Zn95": [2.01, 5.19, 3.55], "Zn96": [7.1, 1.61, 10.35], "Zn97": [2.75, 7.88, 4.16], "Zn98": [6.07, 10.35, 3.41], "Zn99": [5.56, 3.35, 5.28], "Zn100": [5.35, 5.39, 3.52], "Zn101": [10.04, 3.86, 6.28], "Zn102": [10.63, 7.55, 2.73], "Zn103": [8.13, 1.13, 5.47], "Zn104": [3.49, 9.87, 9.66], "Zn105": [3.84, 5.79, 6.11], "Ni106": [1.94, 5.03, 5.55]}}, "gap_in_hse06_ev": 2.61, "gap_in_r2scan_ev": 1.39, "levels": [{"charges": "+3/+2", "above_valence_edge_in_hse06_ev": 0.57, "below_conduction_edge_in_hse06_ev": 2.04, "above_valence_edge_in_r2scan_ev": 0.18}, {"charges": "+2/+1", "above_valence_edge_in_hse06_ev": null, "below_conduction_edge_in_hse06_ev": null, "notes_on_hse06": ["Here there is no value, as a carrier is spread over the cell at charge +1."]}, {"charges": "+1/0", "above_valence_edge_in_hse06_ev": null, "below_conduction_edge_in_hse06_ev": null, "notes_on_hse06": ["Here there is no value, as a carrier is spread over the cell at charge +1 and 0."]}], "vertical_levels": [{"from_charge": "+3", "to_charge": "+2", "above_valence_edge_in_hse06_ev": 1.81, "below_conduction_edge_in_hse06_ev": 0.8}, {"from_charge": "+2", "to_charge": "+3", "above_valence_edge_in_hse06_ev": -0.54, "below_conduction_edge_in_hse06_ev": 3.16, "notes_on_hse06": ["Here it lies within the valence band."]}], "states_in_hse06": [{"charge": "+3", "unpaired_electrons": 1, "carriers": "on or beside the defect", "lowest_of_the_charges_tried_at_fermi_levels": "below 0.57 eV", "formation_energy_in_r2scan_ev": -2.91, "correction_included_in_hse06_ev": 1.7, "bonds_of_the_added_Ni": "O at 1.82, O at 1.88, O at 1.88, O at 1.93, O at 2.09 Å", "atoms_with_most_spin": [{"atom": "Ni106", "spin": 0.97}], "other_minima": [{"uncorrected_energy_over_this_in_hse06_ev": 0.2, "unpaired_electrons": 3}], "unpaired_electrons_tried_in_either_method": [1, 3], "starts": {"HSE06": 2, "r²SCAN": 19}, "largest_force_ev_per_angstrom": 0.017, "relaxed_positions_of_atoms_that_moved_over_0.15_angstrom": {"Ga4": [1.4, 4.5, 8.03], "Ga11": [3.19, 11.03, 4.44], "In16": [9.38, 5.89, 9.05], "In21": [5.1, 1.42, 7.41], "In27": [10.12, 1.3, 8.34], "In30": [1.56, -0.71, 1.69], "O32": [6.85, 2.22, 6.38], "O34": [10.73, 5.5, 7.08], "O35": [3.56, 4.99, 4.64], "O36": [1.96, 3.21, 3.79], "O37": [2.69, 5.77, 7.68], "O41": [3.05, 0.86, 2.57], "O42": [0.27, 4.64, 9.5], "O44": [9.39, 10.21, 9.03], "O48": [5.67, 6.27, 2.0], "O51": [3.27, 1.42, 5.61], "O53": [4.3, 8.69, 8.05], "O54": [4.33, 3.41, 6.62], "O59": [1.45, 3.13, 6.71], "O60": [4.61, 9.92, 4.54], "O67": [9.25, 2.41, 6.9], "O69": [2.84, 10.68, 0.19], "O73": [5.94, 10.47, 6.9], "O80": [3.33, 0.96, 8.48], "O84": [3.47, 7.83, 5.76], "Zn92": [3.41, 3.06, 2.33], "Zn93": [1.99, 1.22, 7.05], "Zn97": [2.47, 8.14, 4.17], "Zn99": [5.84, 3.39, 5.29], "Zn100": [5.2, 5.22, 3.52], "Zn101": [10.37, 3.78, 6.18], "Zn105": [3.98, 5.96, 6.18], "Ni106": [3.03, 3.27, 5.34]}}, {"charge": "+2", "unpaired_electrons": 2, "carriers": "on or beside the defect", "lowest_of_the_charges_tried_at_fermi_levels": "above 0.57 eV", "formation_energy_in_r2scan_ev": -2.73, "correction_included_in_hse06_ev": 0.87, "bonds_of_the_added_Ni": "O at 1.96, O at 1.99, O at 2.03, O at 2.08, O at 2.19 Å", "atoms_with_most_spin": [{"atom": "Ni106", "spin": 1.75}], "other_minima": [{"uncorrected_energy_over_this_in_hse06_ev": 0.11, "unpaired_electrons": 2}, {"uncorrected_energy_over_this_in_hse06_ev": 0.47, "unpaired_electrons": 0}], "unpaired_electrons_tried_in_either_method": [0, 2], "starts": {"HSE06": 3, "r²SCAN": 16}, "largest_force_ev_per_angstrom": 0.026, "relaxed_positions_of_atoms_that_moved_over_0.15_angstrom": {"Ga4": [1.38, 4.48, 8.05], "In21": [5.05, 1.45, 7.33], "In27": [10.15, 1.32, 8.33], "O32": [6.81, 2.26, 6.32], "O34": [10.69, 5.49, 7.09], "O35": [3.62, 5.14, 4.54], "O36": [1.89, 3.27, 3.72], "O37": [2.64, 5.76, 7.64], "O41": [3.06, 0.85, 2.62], "O51": [3.33, 1.33, 5.69], "O54": [4.35, 3.46, 6.73], "O59": [1.34, 3.06, 6.81], "O67": [9.2, 2.37, 6.9], "O69": [2.84, 10.67, 0.23], "O73": [5.94, 10.48, 6.91], "O80": [3.35, 0.97, 8.53], "Zn93": [2.02, 1.17, 7.08], "Zn97": [2.48, 8.12, 4.2], "Zn99": [5.73, 3.46, 5.3], "Zn100": [5.22, 5.29, 3.5], "Zn101": [10.31, 3.77, 6.2], "Zn105": [3.96, 5.95, 6.17], "Ni106": [2.89, 3.29, 5.44]}}, {"charge": "+1", "unpaired_electrons": 1, "carriers": "some spread over the cell", "bonds_of_the_added_Ni": "O at 1.96, O at 1.98, O at 2.03, O at 2.08, O at 2.18 Å", "atoms_with_most_spin": [{"atom": "Ni106", "spin": 1.74}], "other_minima": [{"uncorrected_energy_over_this_in_hse06_ev": 0.0, "unpaired_electrons": 3}, {"uncorrected_energy_over_this_in_hse06_ev": 0.1, "unpaired_electrons": 1}], "unpaired_electrons_tried_in_either_method": [1, 3], "starts": {"HSE06": 5, "r²SCAN": 12}, "largest_force_ev_per_angstrom": 0.017, "relaxed_positions_of_atoms_that_moved_over_0.15_angstrom": {"In21": [5.05, 1.45, 7.34], "In27": [10.14, 1.32, 8.34], "O32": [6.81, 2.25, 6.32], "O34": [10.69, 5.49, 7.09], "O35": [3.62, 5.13, 4.54], "O36": [1.89, 3.26, 3.72], "O37": [2.63, 5.75, 7.64], "O41": [3.07, 0.86, 2.62], "O44": [9.4, 10.22, 9.03], "O51": [3.33, 1.32, 5.69], "O54": [4.35, 3.46, 6.73], "O59": [1.34, 3.06, 6.81], "O67": [9.2, 2.37, 6.9], "O69": [2.84, 10.67, 0.23], "O73": [5.94, 10.47, 6.9], "O80": [3.35, 0.96, 8.53], "Zn93": [2.01, 1.17, 7.09], "Zn97": [2.48, 8.12, 4.2], "Zn99": [5.73, 3.45, 5.3], "Zn100": [5.22, 5.29, 3.5], "Zn101": [10.31, 3.76, 6.2], "Zn105": [3.96, 5.95, 6.17], "Ni106": [2.89, 3.28, 5.44]}}, {"charge": "0", "unpaired_electrons": 2, "carriers": "some spread over the cell", "bonds_of_the_added_Ni": "O at 1.96, O at 1.98, O at 2.03, O at 2.08, O at 2.17 Å", "atoms_with_most_spin": [{"atom": "Ni106", "spin": 1.74}], "unpaired_electrons_tried_in_either_method": [0, 2], "starts": {"HSE06": 3, "r²SCAN": 12}, "largest_force_ev_per_angstrom": 0.007, "relaxed_positions_of_atoms_that_moved_over_0.15_angstrom": {"In21": [5.05, 1.45, 7.35], "In27": [10.14, 1.32, 8.34], "In30": [1.56, -0.71, 1.72], "O32": [6.81, 2.25, 6.32], "O34": [10.69, 5.49, 7.09], "O35": [3.62, 5.13, 4.55], "O36": [1.89, 3.26, 3.73], "O37": [2.63, 5.75, 7.64], "O41": [3.09, 0.88, 2.63], "O44": [9.4, 10.22, 9.03], "O51": [3.33, 1.32, 5.69], "O54": [4.35, 3.46, 6.73], "O59": [1.34, 3.06, 6.81], "O67": [9.2, 2.37, 6.9], "O69": [2.85, 10.68, 0.23], "O73": [5.94, 10.47, 6.9], "O80": [3.34, 0.96, 8.53], "Zn93": [2.01, 1.17, 7.09], "Zn97": [2.48, 8.12, 4.19], "Zn99": [5.73, 3.45, 5.31], "Zn100": [5.21, 5.29, 3.49], "Zn101": [10.31, 3.76, 6.2], "Zn105": [3.96, 5.95, 6.17], "Ni106": [2.89, 3.28, 5.44]}}]}